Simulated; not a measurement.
{"formula": "Zn2WO4", "space_group": "C2/c", "property": "relaxed structure and formation energy", "method": {"name": "r²SCAN+U (U = 3 eV on W)", "program": "dft", "known_error": "On oxides and halides with a U in our tests, it missed measured formation enthalpies by 0.03 eV per atom and volumes by 1% on average. Its competing phases and elements may have used one too. Put on one zero, their energies agreed within 0.13 meV per atom in nine of ten, but about one magnetic run in fifty ended in another state."}, "notes": ["A learned potential took the relaxation's first steps, and DFT finished it. No distortion of lower symmetry was looked for, except any that an order of spins or orbitals brings, so the crystal may be unstable against one.", "The values with spin–orbit coupling rest on a further run, with no atom moved. All the others leave it out.", "The hull is built from a list of measured and predicted phases of these elements, in the same method. Most of those were relaxed by a learned potential and then loosely by DFT, which in a few left the potential's cell as it was.", "The energies of the metals with a U, and of O₂, F₂ and Cl₂, each have a shift that is fitted to measured formation enthalpies.", "A label such as O1 counts that element's sites, in the structure's order.", "The formation energy is relative to hcp Zn, W's fitted energy and O₂'s fitted energy.", "Our list of phases has no other structure of this formula, so none was compared.", "The formation energy isn't corrected for spin–orbit coupling.", "In our tests on oxides, the gap in r²SCAN with a U missed measured ones by 0.5 eV on average, and was about as often too wide as too narrow."], "caution": "Some of these results are doubtful; see the notes after them.", "values": {"formation_energy_eV_per_atom": -1.712, "energy_above_hull_meV_per_atom": 133, "band_gap_eV": 1.48, "gap_is_direct": false, "least_direct_gap_eV": 1.5, "density_g_per_cm3": 6.71, "volume_Å3_per_atom": 13.38, "magnetic_order": "none", "band_gap_with_spin_orbit_eV": 1.42, "least_direct_gap_with_spin_orbit_eV": 1.44, "dimensions_of_bonding": 3, "is_polar": false, "nearest_neighbours_Å": {"W–O": 1.78, "Zn–O": 1.99}, "neighbours": {"Zn": "4 O (3 at 1.99 to 2.22 and 1 at 2.69 Å) and 1 Zn at 2.33 Å [ZnO₄, all to one side, with angles of 66 to 144°]", "W": "6 O (2 at 1.78, 2 at 1.90 and 2 at 2.20 Å) [WO₆ octahedron, uneven bonds, angles 74 to 102°]", "O1": "2 W at 1.90 and 2.20 Å and 2 Zn at 1.99 and 2.69 Å", "O2": "1 W at 1.78 Å and 2 Zn at 2.15 and 2.22 Å"}, "shortest_distances_of_other_pairs_Å": {"W–W": 3.28, "Zn–W": 3.41}, "lowest_mixture_of_other_formulas": [{"formula": "ZnWO4", "space_group": "P2/c", "share_of_atoms": 0.571, "formation_energy_eV_per_atom": -2.089, "structure_is_from": "the Materials Project"}, {"formula": "ZnO", "space_group": "P6_3mc", "share_of_atoms": 0.381, "formation_energy_eV_per_atom": -1.71, "structure_is_from": "the Materials Project"}, {"formula": "W", "share_of_atoms": 0.048}], "energy_above_that_mixture_meV_per_atom": 133}, "structure": {"cell": {"a": 7.931, "b": 10.896, "c": 4.792, "beta": 115.26}, "sites": [["Zn", "8f", 0.1431, 0.1197, 0.4663], ["W", "4e", 0, 0.6028, 0.25], ["O", "8f", 0.1516, 0.4501, 0.1587], ["O", "8f", 0.1515, 0.2948, 0.6766]], "relaxed_in": "r²SCAN+U (U = 3 eV on W)", "before_relaxation": {"source": "a calculated one from the Open Quantum Materials Database", "space_group": "C2/c", "cell": {"a": 7.928, "b": 10.873, "c": 4.813, "beta": 114.8}, "sites": [["Zn", "8f", 0.1409, 0.1175, 0.4682], ["W", "4e", 0, 0.6033, 0.25], ["O", "8f", 0.1525, 0.4503, 0.1577], ["O", "8f", 0.1535, 0.2924, 0.6783]]}}, "notes_on_the_results": {"notes": ["Through its 4 O, Zn shares edges with 1 Zn and 2 W, and corners with 2 Zn (Zn–O–Zn 97°) and 2 W. Through its 6 O, W shares edges with 4 Zn and 2 W, and corners with 4 Zn.", "The relaxed crystal is itself among the listed phases, one built by analogy with a form of Hg₂WO₄.", "The lowest calculated mixture of competing phases rests on the fitted energy of W, with which that metal's compounds are usually off by 0.1 eV for each of its atoms, and seldom by over 0.3. Alloys and other metal-rich compounds of W are left out in r²SCAN+U, and one of them might lower the mixture.", "No moments survive from a start with parallel spins.", "Occupations of the d shells' natural orbitals, out of 1 for each spin, with U = 3 eV on W: W, 0.38 × 2, 0.35 × 2, 0.34 in both spins.", "The band gap is indirect, from a point near k = (0.42, 0.01, −0.31) to a point near k = (0.52, 0.03, −0.35). At their nearest, the two edges' k-points lie 0.08 Å⁻¹ apart. The least direct gap lies at a point near k = (0.46, 0.03, −0.33). Here k is in the reciprocal axes of the conventional cell."]}, "run_times": {"relaxation_and_ground_state": ["The learned potential PET-MAD, first guess at the structure, which DFT may not use (14 atoms): 15 s on 4 vCPUs (AMD EPYC).", "r²SCAN+U single point, 3 runs (14 atoms): from 6 s (36 k-points) to 16 s (200 k-points) on 4 vCPUs (AMD EPYC), summing to 35 s.", "r²SCAN+U relaxation (14 atoms, 48 k-points, 8 steps): 19 s on 4 vCPUs (AMD EPYC).", "r²SCAN+U single point with band energies, 3 runs (14 atoms, 200 k-points): from 8 s (bands at 120 k-points) to 10 s (bands at 51 k-points) on 16 vCPUs (AMD EPYC), summing to 28 s.", "r²SCAN+U+SOC single point with band energies (14 atoms, 36 k-points, bands at 14 k-points): 26 s on 16 vCPUs (AMD EPYC).", "Together these used 19 vCPU-minutes."]}}